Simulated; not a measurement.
{"formula": "C2H4N4", "space_group": "Cc", "property": "electric field gradients and quadrupole couplings", "method": {"name": "r²SCAN+rVV10", "program": "dft", "known_error": "In our tests on 74 crystals, 83 quadrupole couplings of various elements lay typically 10% from the measured ones, and within 25% four times in five, though small ones can be far off."}, "notes": ["The gradients are for atoms at rest. Vzz is the tensor's principal value of largest size. A coupling is the size of eQVzz/h, for the isotope's tabulated quadrupole moment Q (Stone, IAEA, INDC(NDS)-0833, 2021). A site's number counts its element's sites in the structure's order.", "Our tests had no ²H, and no ¹⁴N in a molecule. Where water or a CH₃, NH₃ or NH₄ group turns, a measured coupling is an average, and can be far smaller.", "The remaining notes are on the crystal's structure and ground state.", "In a crystal of molecules, the gap in r²SCAN+rVV10 was typically 35 to 45% narrower than by G₀W₀ in our tests."], "caution": "The crystal's structure or ground state is in some doubt; see the notes after the results.", "structure": {"cell": {"a": 4.513, "b": 12.582, "c": 7.067, "beta": 111.67}, "sites": [["C", "4a", 0, 0.0823, 0], ["C", "4a", 0.0581, 0.1956, 0.9722], ["H", "4a", 0.2052, 0.0347, 1.0062], ["H", "4a", -0.0489, 0.0709, 0.1384], ["H", "4a", 0.2941, 0.4459, 0.3712], ["H", "4a", 0.3551, 0.2206, 0.6647], ["N", "4a", 0.0538, 0.3689, -0.0047], ["N", "4a", 0.194, 0.3431, 0.8728], ["N", "4a", 0.201, 0.2362, 0.8548], ["N", "4a", 0.4669, 0.2222, 0.5583]], "relaxed_in": "r²SCAN+rVV10", "starting_structure": "a measured one from the Crystallography Open Database"}, "values": {"sites": {"C1": {"Vzz_1e21_V_per_m2": 1.67, "asymmetry": 0.25}, "C2": {"Vzz_1e21_V_per_m2": -2.55, "asymmetry": 0.66}, "H1": {"Vzz_1e21_V_per_m2": 2.73, "asymmetry": 0.04, "isotope": "2H", "quadrupole_coupling_size_MHz": 0.189, "highest_NQR_line_MHz": 0.143}, "H2": {"Vzz_1e21_V_per_m2": 2.74, "asymmetry": 0.05, "isotope": "2H", "quadrupole_coupling_size_MHz": 0.19, "highest_NQR_line_MHz": 0.145}, "H3": {"Vzz_1e21_V_per_m2": 2.75, "asymmetry": 0.04, "isotope": "2H", "quadrupole_coupling_size_MHz": 0.19, "highest_NQR_line_MHz": 0.144}, "H4": {"Vzz_1e21_V_per_m2": 2.13, "asymmetry": 0.21, "isotope": "2H", "quadrupole_coupling_size_MHz": 0.147, "highest_NQR_line_MHz": 0.118}, "N1": {"Vzz_1e21_V_per_m2": -9.04, "asymmetry": 0.61, "Vzz_axis": "at 46° to its shortest bond (to N)", "isotope": "14N", "quadrupole_coupling_size_MHz": 4.47, "highest_NQR_line_MHz": 4.04}, "N2": {"Vzz_1e21_V_per_m2": -9.59, "asymmetry": 0.38, "Vzz_axis": "at 53° to its shortest bond (to N)", "isotope": "14N", "quadrupole_coupling_size_MHz": 4.74, "highest_NQR_line_MHz": 4.01}, "N3": {"Vzz_1e21_V_per_m2": -7.45, "asymmetry": 0.68, "Vzz_axis": "at 42° to its shortest bond (to C)", "isotope": "14N", "quadrupole_coupling_size_MHz": 3.68, "highest_NQR_line_MHz": 3.38}, "N4": {"Vzz_1e21_V_per_m2": 4.99, "asymmetry": 0.6, "Vzz_axis": "at 78° to the line to its nearest atom, an H", "isotope": "14N", "quadrupole_coupling_size_MHz": 2.47, "highest_NQR_line_MHz": 2.22}}}, "ground_state": {"method": "r²SCAN+rVV10", "program": "dft", "energy_above_hull_meV_per_atom": 259, "magnetic_order": "none"}, "notes_on_the_results": {"notes": ["By Löwdin's projections, N1's p orbital along the axis of Vzz holds 1.48 electrons, and the two across it 1.06 each on average; N2's p orbital along the axis of Vzz holds 1.49 electrons, and the two across it 1.05 each on average; N3's p orbital along the axis of Vzz holds 1.51 electrons, and the two across it 1.15 each on average. These counts move charge from anions to cations, so they compare only between sites with like neighbours, and to about 0.03 electron. In our tests such counts followed large changes of a gradient, but not always those of about 10%.", "The remaining notes are on the crystal's structure and ground state.", "Its volume ends 10% smaller than in the measured structure from which it began. The calculation leaves out thermal and zero-point expansion.", "The crystal lies 259 meV per atom above another structure of this formula, a measured one (COD 4516261) in space group P2_1/c, made of separate C₃H₆N₆ molecules."]}, "run_times": {"this_property": ["r²SCAN+rVV10 single point with electric field gradients (20 atoms, 192 k-points): 12 s on 16 vCPUs (AMD EPYC).", "r²SCAN+rVV10 single point (20 atoms, 192 k-points): 12 s on 16 vCPUs (AMD EPYC).", "Together these used 6.4 vCPU-minutes."]}}